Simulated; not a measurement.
{"formula": "TlCu4S3", "space_group": "P4/mmm", "property": "plasma frequency and Fermi velocity", "method": {"name": "r²SCAN", "program": "The DFT code and BoltzTraP2 26.3.1", "known_error": "In our tests on 28 metals, its plasma frequencies missed the measured ones by 13% in the median and were mostly too high, most of all in the magnets Fe and FeSn, at 1.7 and 2.6 times the measured."}, "notes": ["BoltzTraP2 interpolated the bands from 360 irreducible k-points. The sums over the Fermi surface are at 300 K, without spin–orbit coupling. The plasma frequency is Drude's, unscreened. All electrons are taken to have one mean free path λ, which isn't calculated. Correlations that make electrons heavier are left out."], "values": {"plasma_frequency_eV": 2.22, "rms_fermi_velocity_1e5_m_per_s": 2.78, "resistivity_times_mean_free_path_1e-16_ohm_m2": 28.4, "lowest_plasma_frequency_eV": 1.23, "highest_plasma_frequency_eV": 2.58, "resistivity_times_mean_free_path_along_best_axis_1e-16_ohm_m2": 21.5, "resistivity_times_mean_free_path_along_worst_axis_1e-16_ohm_m2": 81.3}, "structure": {"cell": {"a": 3.857, "c": 9.411}, "sites": [["Tl", "1a", 0, 0, 0], ["Cu", "4i", 0, 0.5, 0.3421], ["S", "1b", 0, 0, 0.5], ["S", "2h", 0.5, 0.5, 0.2107]], "relaxed_in": "r²SCAN", "starting_structure": "a calculated one from the Materials Project"}, "ground_state": {"method": "r²SCAN", "program": "dft", "energy_above_hull_meV_per_atom": 6, "magnetic_order": "none"}, "notes_on_the_results": {"notes": ["The plasma frequency is 2.58 eV in the ab plane and 1.23 along c, with a root mean square of 2.22. On their own k-mesh, these sums have 0.43 states per eV and atom at the Fermi level.", "The resistivity times λ is 21.5 × 10⁻¹⁶ Ω m² in the ab plane and 81.3 along c, with a harmonic mean of 28.4."]}, "run_times": {"this_property": ["r²SCAN single point with band energies, 2 runs (8 atoms, 294 k-points): 10 s (bands at 72 k-points) and 15 s (bands at 147 k-points) on 4 vCPUs (AMD EPYC).", "r²SCAN single point with band energies, 3 runs (8 atoms, 294 k-points): from 10 s (bands at 360 k-points) to 12 s (bands at 320 k-points) on 16 vCPUs (AMD EPYC), summing to 33 s.", "BoltzTraP2, band interpolation and Boltzmann transport, 3 runs (8 atoms, 5 bands): from 3 s (147 irreducible k-points) to 4 s (360 irreducible k-points) on 4 vCPUs (AMD EPYC), summing to 11 s.", "Together these used 11 vCPU-minutes."]}}